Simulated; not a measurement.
{"formula": "LaYRh4Si4", "space_group": "P4/mmm", "property": "optical response and colour of a metal", "method": {"name": "r²SCAN", "program": "dft", "known_error": "In our tests on 21 metals, its reflectance near 633 nm missed the measured one by 4 percentage points in the median, but by 19 to 28 in copper, TiN and AuAl₂, and in an earlier test by 38 in VN."}, "notes": ["The spectrum is that of independent particles, without local fields or spin–orbit coupling. The free electrons' damping isn't calculated, but taken as 0.1 eV. The transitions between bands are smeared by 0.1 eV, and their lifetimes, which would smooth peaks and dips, are left out.", "A reflectance is a flat surface's at normal incidence, and the colour is that of its mirror reflection in daylight. They and ε are means over polarisations. The film is free-standing and has that mean ε, and the sunlight is AM1.5G. The sphere is far smaller than the wavelength, and a value for a range is a mean over photon energy.", "r²SCAN misplaces the f levels of La, so the transitions from or to them are unreliable.", "The lowest plasmon is taken as the first energy at which ε₁ rises through zero with an ε₂ under 2, or under 5 if that zero is sharp. The strongest peak of energy loss can lie far higher. Over 8 eV ε₁ often grazes zero, so the plasmon can be many eV wide, and another zero could have counted. Its energy hasn't been tested against measurement."], "structure": {"cell": {"a": 4.078, "c": 10.19}, "sites": [["La", "1a", 0, 0, 0], ["Y", "1d", 0.5, 0.5, 0.5], ["Rh", "4i", 0, 0.5, 0.2568], ["Si", "2g", 0, 0, 0.3809], ["Si", "2h", 0.5, 0.5, 0.135]], "relaxed_in": "r²SCAN", "starting_structure": "a guess, made by putting other elements into another crystal's structure, and relaxing or resizing it with learned potentials"}, "values": {"unscreened_plasma_energy_of_free_electrons_eV": 3.77, "least_unscreened_plasma_energy_over_polarisations_eV": 3.45, "polarisation_of_plasmon_and_onset": "along c", "lowest_plasmon_eV": 16.07, "interband_onset_eV": null, "reflectance_percent": {"450 nm": 42, "550 nm": 49, "633 nm": 52, "650 nm": 53}, "permittivity_at_633_nm": {"ε1": -0.65, "ε2": 15}, "interband_ε2": {"0.5 eV": 54, "0.75 eV": 42, "1 eV": 33, "1.25 eV": 23, "1.5 eV": 20, "2 eV": 15, "3 eV": 12, "5 eV": 7.7}, "plasmonic_quality_−ε1/ε2_at_633_nm": 0.04, "colour_CIELAB": {"L*": 75, "a*": 1, "b*": 8, "C*": 8}, "sunlight_absorbed_by_an_opaque_piece_percent": 44, "daylight_through_a_10_nm_film_percent": 33, "width_of_hyperbolic_range_eV": 0.0, "absorption_of_a_small_sphere_in_water_um2_per_um3": {"400 to 700 nm": 19, "700 to 1350 nm": 5.8}, "mean_interband_ε2_from_800_to_2500_nm": 33}, "ground_state": {"method": "r²SCAN", "program": "dft", "energy_above_hull_meV_per_atom": 1, "magnetic_order": "none"}, "notes_on_the_results": {"notes": ["The free electrons' plasma energy is 3.77 eV (3.4 across c and 4.3 along c). The plasmon is given for light polarised along c, where the crystal conducts best. That polarisation's ε₁ first rises through zero at 2.57 eV, but with an ε₂ of 5.6 that is too damped to count as a plasmon. The lowest zero that is sharp, or has little loss, is the plasmon at 16.07 eV.", "For light polarised along c, the ε₂ of the transitions between bands is already over 1 at 0.3 eV, the lowest energy that is looked at, so no onset is given. A clear window, in which it stays under 1 just above the plasmon, is looked for only where the plasmon lies under 5 eV.", "At 633 nm, by axis, ε is 1.6 + 18i across c and −5.2 + 11i along c. Depending on the polarisation, it reflects 50% across c and 56% along c, a contrast of 6 points.", "Between 0.5 and 5 eV, a small sphere of it in water absorbs with its most prominent peak at 2.48 eV, where its cross-section for each volume is 25 μm² per μm³ and ε is −2.0 + 6.0i for the polarisation that absorbs most. By 5 eV that cross-section has risen further, to 48. The sphere's plasmon needs ε₁ near −3.5 and a small ε₂.", "From 0.61 eV to 2.57 eV, ε₁ is negative for one polarisation and positive for another, and that is the widest of several such stretches. But to count as hyperbolic it has to be larger in size than ε₂ in both, and no such range is 0.05 eV wide. Within that stretch it comes nearest at 0.84 eV, where ε is 12 + 33i across c and −55 + 59i along c."]}, "run_times": {"this_property": ["r²SCAN single point with independent-particle optics (10 atoms, 384 k-points, 88 empty bands): 23 min on 4 vCPUs (AMD EPYC)."]}}